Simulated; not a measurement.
{"formula": "NaIrCdH6", "space_group": "F-43m", "property": "elastic stiffness", "method": {"name": "r²SCAN, from the stresses under strains of about 1% with the atoms relaxed, at 0 K", "program": "dft", "known_error": "In our tests of r²SCAN on semiconductors and insulators without moments, the bulk modulus was typically 6% from the measured one (167 crystals), and the shear modulus 4%, mostly too high (57)."}, "notes": ["The constants are the independent ones, in Voigt's notation.", "The first three moduli are a polycrystal's, as Hill's means of Reuss's and Voigt's bounds, and they give the sound speeds and the Debye temperature. The hydrostatic bulk modulus is a single crystal's, in the limit of zero pressure. The minimum conductivity is Cahill's estimate of what vibrations alone would carry in the same solid fully disordered, at high temperature, and isn't the crystal's.", "An elastically stable crystal can still have unstable vibrations.", "The values leave out spin–orbit coupling.", "The remaining notes are on the crystal's structure and ground state.", "The gap in r²SCAN is typically 20 to 30% too narrow, by our tests."], "values": {"bulk_modulus_GPa": 60.4, "shear_modulus_GPa": 29.9, "young_modulus_GPa": 77.0, "poisson_ratio": 0.29, "elastically_stable": true, "elastic_constants_GPa": {"C11": 100, "C12": 40.6, "C44": 30.0}, "density_g_per_cm3": 6.61, "hydrostatic_bulk_modulus_GPa": 60.4, "bulk_modulus_bounds_GPa": [60.4, 60.4], "shear_modulus_bounds_GPa": [29.9, 29.9], "universal_anisotropy_index": 0.0, "bulk_over_shear_modulus": 2.02, "young_moduli_along_x_y_z_GPa": [76.6, 76.6, 76.6], "linear_compressibilities_along_x_y_z_per_TPa": [5.52, 5.52, 5.52], "longitudinal_sound_speed_km_per_s": 3.9, "transverse_sound_speed_km_per_s": 2.13, "mean_sound_speed_km_per_s": 2.37, "debye_temperature_K": 336, "minimum_lattice_thermal_conductivity_W_per_m_K": 1.0}, "structure": {"cell": {"a": 6.949}, "sites": [["Na", "4a", 0, 0, 0], ["Ir", "4c", 0.25, 0.25, 0.25], ["Cd", "4b", 0.5, 0.5, 0.5], ["H", "24g", 0.0112, 0.25, 0.25]], "relaxed_in": "r²SCAN", "starting_structure": "a calculated one, made by putting other elements into a structure from the Materials Project or the Crystallography Open Database and relaxing it with the learned potential PET-OMat"}, "ground_state": {"method": "r²SCAN", "program": "dft", "energy_above_hull_meV_per_atom": 0, "magnetic_order": "none"}, "run_times": {"this_property": ["r²SCAN relaxation in a fixed cell for the elastic constants, 3 runs (9 atoms, 6×6×6 k-mesh): from 7 s (1 step) to 20 s (5 steps) on 4 vCPUs (Intel Xeon), summing to 47 s."]}}